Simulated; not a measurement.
{"formula": "ScCoZn11", "space_group": "C2/m", "property": "electric field gradients and quadrupole couplings", "method": {"name": "r²SCAN", "program": "dft", "known_error": "In our tests on 74 crystals, none a known magnet or with a U, 83 quadrupole couplings lay typically 10% from the measured ones, but small ones can be far off, and in four salts with nearly degenerate d orbitals Fe's Mössbauer splittings were mostly 1.6 to 3 times too large."}, "notes": ["The gradients are for atoms at rest. Vzz is the tensor's principal value of largest size. A coupling is the size of eQVzz/h, for the isotope's tabulated quadrupole moment Q (Stone, IAEA, INDC(NDS)-0833, 2021). A site's number counts its element's sites in the structure's order.", "At Co, Zn1, Zn2, Zn3 and Zn4, a coarser mesh of k-points may change the gradient by up to a quarter, or by 0.04 × 10²¹ V/m² where it is small.", "The gradients are those of the magnetic state, whose order, uneven filling of the orbitals or slight distortion can give a site a gradient or an asymmetry that the structure's symmetry forbids. Where it makes a site's atoms differ, the largest is given. An NQR line leaves out the hyperfine field of that order, which would split it.", "The remaining notes are on the crystal's structure and ground state.", "r²SCAN puts the magnetic metals Cr, Fe and Co too low in energy beside many of their compounds, so one that has been made can seem unstable, most of all where that element is among its competing phases.", "r²SCAN can give a metal moments that are too large, or that the real one lacks, and can choose the wrong order."], "caution": "Some of these results are doubtful; see the notes after them.", "structure": {"cell": {"a": 4.999, "b": 12.323, "c": 6.53, "beta": 111.98}, "sites": [["Sc", "2a", 0, 0, 0], ["Co", "2c", 0, 0, 0.5], ["Zn", "2d", 0, 0.5, 0.5], ["Zn", "4e", 0.25, 0.25, 0], ["Zn", "8j", 0.1157, 0.3945, 0.2163], ["Zn", "8j", 0.1605, 0.1706, 0.3557]], "relaxed_in": "r²SCAN", "starting_structure": "a calculated one from the Alexandria database"}, "values": {"sites": {"Sc": {"Vzz_1e21_V_per_m2": -1.69, "asymmetry": 0.09, "Vzz_axis": "along c (towards a neighbouring Co)", "isotope": "45Sc", "quadrupole_coupling_size_MHz": 9.01, "highest_NQR_line_MHz": 1.93}, "Co": {"Vzz_1e21_V_per_m2": 2.15, "asymmetry": 0.67, "isotope": "59Co", "quadrupole_coupling_size_MHz": 21.9, "highest_NQR_line_MHz": 4.47}, "Zn1": {"Vzz_1e21_V_per_m2": -5.6, "asymmetry": 0.41, "isotope": "67Zn", "quadrupole_coupling_size_MHz": 16.5, "highest_NQR_line_MHz": 4.8}, "Zn2": {"Vzz_1e21_V_per_m2": 1.28, "asymmetry": 0.67, "isotope": "67Zn", "quadrupole_coupling_size_MHz": 3.77, "highest_NQR_line_MHz": 1.05}, "Zn3": {"Vzz_1e21_V_per_m2": -3.63, "asymmetry": 0.8, "isotope": "67Zn", "quadrupole_coupling_size_MHz": 10.7, "highest_NQR_line_MHz": 2.93}, "Zn4": {"Vzz_1e21_V_per_m2": 3.2, "asymmetry": 0.86, "isotope": "67Zn", "quadrupole_coupling_size_MHz": 9.45, "highest_NQR_line_MHz": 2.56}}}, "ground_state": {"method": "r²SCAN", "program": "dft", "energy_above_hull_meV_per_atom": 20, "magnetic_order": "antiferromagnetic"}, "notes_on_the_results": {"notes": ["Where the asymmetry is near 1, Vzz's sign and axis say little."]}, "run_times": {"this_property": ["r²SCAN single point with electric field gradients, 2 runs (26 atoms, spin-polarised): 73 s (160 k-points) and 2.4 min (324 k-points) on 16 vCPUs (AMD EPYC)."]}}